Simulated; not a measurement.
{"formula": "C40H20F10O6", "space_group": "P-1", "property": "orbital make-up of the electronic states", "method": {"name": "r²SCAN+rVV10, with Löwdin's projections of the states", "program": "our DFT code", "known_error": "In our tests on 61 crystals, our DFT code and VASP agreed within 0.05 eV on a centre and 1 point on a share nine times in ten, but another choice of orbitals often changes a share by 10 to 60% of itself, and typically moves a centre by 0.1 eV, or by 0.3 for an early metal's d and 0.7 for a metal's p."}, "notes": ["Our DFT code projects the states on free atoms' orbitals, made orthogonal by Löwdin's method, and our own script averages over energy, so counts and shares are approximate.", "A shell's centre is the mean energy of the middle 80% of its filled states, over all its element's atoms, and its marks are the means around their 10% and 90% points. Its count includes its share of the bonds, so a formally empty shell has one too.", "Energies are from the valence-band top, and states are counted down to −12 eV. A shell may have gaps between its marks, so its centre is a mean and needn't be a level. Weight in a distant band can pull a mark far out, and the centre too.", "The shares of the highest filled and the lowest empty state are means over any states that are degenerate with them. Those within 0.3 eV can differ, since a flatter band nearby can outweigh that state.", "The rest of the states lies in shells that aren't named, such as most elements' outer s, or in no orbital, as between the atoms.", "The remaining notes are on the crystal's structure and ground state.", "In a crystal of molecules, the gap in r²SCAN+rVV10 was typically 35 to 45% narrower than by G₀W₀ in our tests."], "caution": "Some of these results are doubtful; see the notes after them.", "values": {"filled_shells": {"C 2p": {"electrons_per_atom": 2.6, "centre_eV": -5.56, "lower_mark_eV": -10.1, "upper_mark_eV": -1.3}, "H 1s": {"electrons_per_atom": 0.7, "centre_eV": -6.0, "lower_mark_eV": -10.0, "upper_mark_eV": -3.2}, "O 2p": {"electrons_per_atom": 4.3, "centre_eV": -4.57, "lower_mark_eV": -8.4, "upper_mark_eV": -1.7}, "F 2p": {"electrons_per_atom": 5.2, "centre_eV": -6.82, "lower_mark_eV": -10.0, "upper_mark_eV": -4.0}}, "shares_within_0.3_eV_of_the_valence_band_top_percent": {"C 2p": 81, "O 2p": 15, "H 1s": 2, "F 2p": 1, "the rest": 1}, "shares_within_0.3_eV_of_the_conduction_band_bottom_percent": {"C 2p": 79, "O 2p": 17, "H 1s": 1, "the rest": 3}, "shares_of_the_highest_filled_state_percent": {"C 2p": 85, "O 2p": 12, "H 1s": 1, "the rest": 1}, "shares_of_the_lowest_empty_state_percent": {"C 2p": 78, "O 2p": 18, "H 1s": 1, "the rest": 3}}, "structure": {"cell": {"a": 6.726, "b": 7.105, "c": 17.091, "alpha": 91.18, "beta": 89.5, "gamma": 109.56}, "sites": [["C", "2i", 0.0436, 0.1406, 0.0637], ["C", "2i", 0.0916, 0.2683, 0.1303], ["C", "2i", 0.1119, 0.8651, 0.9926], ["C", "2i", 0.1317, 0.3706, 0.1897], ["C", "2i", 0.1617, 0.459, 0.3309], ["C", "2i", 0.1519, 0.0042, 0.0538], ["C", "2i", 0.165, 0.511, 0.2522], ["C", "2i", 0.1839, 0.6009, 0.3904], ["C", "2i", 0.197, 0.7119, 0.2345], ["C", "2i", 0.2094, 0.7985, 0.3716], ["C", "2i", 0.2189, 0.8532, 0.2931], ["C", "2i", 0.2161, 0.8967, 0.5053], ["C", "2i", 0.2496, 0.7392, 0.9902], ["C", "2i", 0.2872, 0.2452, 0.7145], ["C", "2i", 0.3009, 0.278, 0.7949], ["C", "2i", 0.3174, 0.4052, 0.6657], ["C", "2i", 0.3436, 0.4669, 0.8283], ["C", "2i", 0.3509, 0.5027, 0.9147], ["C", "2i", 0.3637, 0.5965, 0.6972], ["C", "2i", 0.3778, 0.6251, 0.7775], ["H", "2i", 0.0646, 0.7845, 0.5201], ["H", "2i", 0.1388, 0.3053, 0.3457], ["H", "2i", 0.1802, 0.5568, 0.4508], ["H", "2i", 0.2045, 0.753, 0.1736], ["H", "2i", 0.2405, 1.007, 0.2794], ["H", "2i", 0.2338, 1.0341, 0.5379], ["H", "2i", 0.2749, 0.0084, 0.0948], ["H", "2i", 0.3442, 0.8418, 0.5201], ["H", "2i", 0.3114, 0.3632, 0.946], ["H", "2i", 0.5064, 0.6, 0.9336], ["O", "2i", 0.1981, 0.6002, 0.933], ["O", "2i", 0.2236, 0.9459, 0.4248], ["O", "2i", 0.3957, 0.7632, 0.0348], ["F", "2i", 0.2395, 0.0608, 0.6846], ["F", "2i", 0.2688, 0.1202, 0.84], ["F", "2i", 0.3034, 0.377, 0.5882], ["F", "2i", 0.3955, 0.7501, 0.6497], ["F", "2i", 0.4264, 0.8111, 0.8065]], "relaxed_in": "r²SCAN+rVV10", "starting_structure": "a measured one from the Crystallography Open Database"}, "ground_state": {"method": "r²SCAN+rVV10", "program": "our DFT code", "energy_above_hull_meV_per_atom": 379, "magnetic_order": "none"}, "notes_on_the_results": {"notes": ["What a shell has below the lowest energy that is counted, as in the 2s bands of N, O and F, is left out, so its count can be short. That limit may run through a band here, so the marks and centres of C 2p and H 1s may depend on it.", "The remaining notes are on the crystal's structure and ground state.", "Its volume ends 7% smaller than in the measured structure from which it began. The calculation leaves out thermal and zero-point expansion."]}, "run_times": {"this_property": ["Our DFT code, r²SCAN+rVV10 single point with density of states (76 atoms, 48 k-points, 324-point k-mesh for the density of states): 12 min on 16 vCPUs (Intel Xeon)."]}}